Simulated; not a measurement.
{"formula": "RbLi2Br2Cl", "space_group": "Cmcm", "property": "refractive index and optical absorption", "method": {"name": "r²SCAN+rVV10 by independent particles, moved to HSE06's gap, without excitons, local fields, phonons or spin–orbit coupling", "program": "dft", "known_error": "In our tests on 54 crystals with direct gaps over 1.2 eV, it missed the refractive index measured below the gap by 3% on average, while Abbe numbers were about a quarter too high, and absorption near the edge was often only half the measured."}, "notes": ["The onsets rest on HSE06's gap, which is too narrow in such halides, and leave out excitons, which lower a real edge and so take back part of that error. In our tests on five, that gap lay from 1.5 eV under the measured edge of absorption to 0.3 above it.", "The remaining notes are on the crystal's structure and ground state.", "The gap of a halide in r²SCAN+rVV10 is typically 25 to 35% too narrow, by our tests."], "values": {"refractive_index_at_long_wavelengths": 1.65, "electronic_permittivity": 2.71, "refractive_index_at_589_nm": 1.67, "refractive_index_at_589_nm_by_polarisation": {"along a": 1.67, "along b": 1.66, "along c": 1.67}, "birefringence_at_long_wavelengths": 0.012, "birefringence_at_589_nm": 0.012, "abbe_number": 42, "onset_of_direct_absorption_at_1_per_μm_eV": 5.95, "onset_above_band_gap_eV": 0.16, "onset_of_direct_absorption_at_10_per_μm_eV": 6.69, "direct_absorption_at_589_nm_per_μm": 0, "efficiency_of_an_ideal_solar_cell_0.5_μm_thick_by_direct_absorption_percent": 0.0}, "structure": {"cell": {"a": 9.681, "b": 11.465, "c": 5.817}, "sites": [["Rb", "4c", 0, 0.1758, 0.25], ["Li", "8e", 0.3452, 0, 0], ["Br", "8g", 0.2075, 0.8756, 0.25], ["Cl", "4c", 0, 0.5969, 0.25]], "relaxed_in": "r²SCAN+rVV10", "starting_structure": "a calculated one from the Alexandria database"}, "ground_state": {"method": "r²SCAN+rVV10", "program": "dft", "energy_above_hull_meV_per_atom": 40, "magnetic_order": "none"}, "notes_on_the_results": {"notes": ["Every transition is moved up by 0.60 eV, which makes the least direct gap 5.87 eV, as in HSE06. The band gap in HSE06 is 5.78 eV, and without phonons nothing is absorbed between the two.", "The transition across r²SCAN+rVV10's least direct gap, at Γ, is allowed: its Kane energy 2|p|²/m is 2.61 eV, as a mean over polarisations (0.00 along a, 7.8 along b and 0.00 along c). Another strong transition lies only 0.13 eV higher, and isn't counted.", "Some polarisation reaches 1 per μm at 5.88 eV, and at 6.09 eV all of them do, a spread of 0.20 eV. By axis, it is first reached at 6.01 eV along a, 5.88 eV along b and 6.09 eV along c.", "Up to 13 eV, the mean ε₂, smoothed by 0.1 eV, has peaks of 4.3 at 8.4 eV, 3.7 at 10.6 eV and 3.8 at 11.3 eV."]}, "run_times": {"this_property": ["HSE06 single point with band energies (12 atoms, 16 k-points, bands at 1 k-point): 10 s on 16 vCPUs (Intel Xeon).", "r²SCAN+rVV10 single point with independent-particle optics (12 atoms, 54 k-points, 95 bands, k·p interpolation between the k-points): 54 s on 4 vCPUs (Intel Xeon).", "r²SCAN+rVV10 single point with independent-particle optics (12 atoms, 54 k-points, 1 k-point for the optics, 33 empty bands): 29 s on 4 vCPUs (Intel Xeon).", "Together these used 8.2 vCPU-minutes."]}}